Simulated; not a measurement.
{"formula": "CoFe2O4", "space_group": "Imma", "property": "the elastic constants, and the bulk, shear and Young's moduli, in HSE06+D3", "method": {"name": "small strains in HSE06, starting from the crystal as relaxed in HSE06+D3", "program": "dft", "run_in": "HSE06+D3", "as_run": ["There are no reliable elastic constants in HSE06+D3. The different strains' stresses disagree too much to give reliable elastic constants."], "in_general": "The crystal is relaxed in HSE06, with D3 dispersion if its ground state is in HSE06+D3 or has layers, chains or molecules, and strained slightly along each independent direction, in its magnetic order. Each cell's atoms are relaxed on a coarse k-mesh, and r²SCAN's change of stress on a fine one corrects for that, except in magnetic, correlated or nearly gapless insulators. The moduli are Hill's means at 0 K. The DFT code relaxes the crystal and each strained cell's atoms, and gives the stresses. Our own scripts combine them and fit the constants.", "caveats": ["The real crystal is a cubic spinel that is mostly inverse, with Co and Fe mixed on the octahedral sites. This is an ordered model of the wholly inverse one, in Imma, whose a and b axes lie at 45° to the cube's."]}, "caution": "Some of these results are doubtful; see the notes after them.", "structure": {"cell": {"a": 5.901, "b": 5.858, "c": 8.35}, "sites": [["Co", "4a", 0, 0, 0], ["Fe", "4c", 0.25, 0.25, 0.25], ["Fe", "4e", 0, 0.25, 0.6198], ["O", "8h", 0, 0.0146, 0.2509], ["O", "8i", 0.2438, 0.25, 0.0109]], "relaxed_in": "HSE06+D3", "starting_structure": "a guess, made by putting its elements into the structure of NiFe2O4 from the Materials Project"}, "values": {"bulk_modulus_in_HSE06+D3_in_GPa": null, "shear_modulus_in_HSE06+D3_in_GPa": null, "Young's_modulus_in_HSE06+D3_in_GPa": null}, "notes_on_the_results": {"notes": ["There are no reliable elastic constants in HSE06+D3. The different strains' stresses disagree too much to give reliable elastic constants.", "A linear fit to the stresses all the same gives, in GPa, C₁₁ = 208, C₁₂ = 50.0, C₁₃ = 82.8, C₂₂ = 306, C₂₃ = 156, C₃₃ = 272, C₄₄ = 56.4, C₅₅ = 86.0, C₆₆ = 57.7 (atoms relaxed under strains of about 1%, x along a and y in the plane of a and b). Hill's mean of those gives a bulk modulus of 146 GPa and a shear modulus of 70.6 GPa. These numbers may be far off, and don't count as results."], "on_the_method": {"caveats": ["D3's coefficients change steeply with this crystal's size, which may have given it a false cell, energy, modulus or magnetic order."]}}, "run_times": {"this_calculation": ["HSE06+D3 relaxation in a fixed cell for the elastic constants, 7 runs (14 atoms, 75 k-points, spin-polarised): from 43 s (2 steps) to 2.1 min (5 steps) on 16 vCPUs, summing to 11 min."]}}